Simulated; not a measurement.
{"title": "CF₄ breaking its C–F bond, on bare Cu(100)", "sort": "an etchant's dissociation", "process": "chemical etching, by neutral molecules or atoms in a vacuum, with no ions, light or solvent", "equation": "the surface + CF₄(g) → CF₃ (on 1 Cu) + F (on 2 Cu)", "notation": "A star marks an atom that is bound to the rest of the solid, a dot a dangling bond, and (g) one molecule or atom in the gas.", "surface": "bare Cu(100).", "molecules": ["CF₄, carbon tetrafluoride"], "series": [{"series": "A molecule breaks one of its bonds on a bare surface (the surface: bare Cu(100))", "what_changes": "the etchant", "here": "CF₄"}, {"series": "A molecule breaks one of its bonds on a bare surface (the etchant: CF₄)", "what_changes": "the surface and its site", "here": "bare Cu(100)"}], "method": {"slab": "The slab was cut from the bulk crystal, with 4 atomic layers. The lowest 2 are held at the bulk's places. For this record DFT relaxed all but the 32 held atoms of the slab's 64 (Cu₆₄), in a periodic cell of 10.07 by 10.07 Å at 90° (1.01 nm²) that is 22.5 Å high.", "dft": "Plane-wave PAW DFT, with a cutoff of 570 eV (around which the plane waves fade out), a 4×4 mesh of k-points shifted from Γ by 0.5 and 0.5 of a step, Gaussian smearing of 0.2 eV and a dipole correction. Each gas is one molecule in a box, at the same cutoff. Structures were converged on r²SCAN+rVV10's own forces, to 0.03 eV/Å unless a doubt says otherwise, by our optimiser, in which a learned potential only chooses the next point. Each energy is then a single point with a search for lower electronic states, magnetic ones included. The values in rev-vdW-DF2 and RPBE are such single points on r²SCAN+rVV10's structures, and not those methods' own minima or saddles. RPBE has no dispersion term, so can put a state that dispersion binds, as it does a large adsorbed molecule, far too high.", "search": "Paths were searched with the potential PET-MAD (PET-MAD-S 1.6, learned from r²SCAN without spin), with D3(BJ) added. From 3 choices of reacting atoms it relaxed 106 poses with the bonds half made, tried to climb from 17 of them to saddles, and drove the bonds from 10 other starts, and found 25 paths, repeats included. The choices were of these sorts: with only F drawn to Cu; with F drawn to Cu and C to Cu. 3 of the lowest paths were then tried in DFT. The record gives one that runs downhill from the gas if there is one, and otherwise the lowest, preferring those without side reactions. Each saddle has a negative curvature in DFT, and was followed down on both sides. A lower path, or another reaction altogether, may exist. Any barrier between the gas and the path's start wasn't searched for in DFT. Beside those counts, a second search from 29 new starts, with another learned potential, offered DFT one further path. The lowest product was sought from poses of the whole gas, and then by 407 relaxations in another learned potential, with the fragments set down at random sites or as in like cases' products. DFT relaxed 4 of the forms that those searches gave. The times that are listed leave out those searches' runs on the potentials.", "zero_point_terms": "They are harmonic, from the vibrations of 6 atoms at and around the reacting bonds, with all the others held.", "warnings": "The optimiser's points go through the program's interface for dynamics, which can warn of a trajectory's energy whenever the search jumps to an unrelated structure. A real change of electronic state at a given structure shows against its single point, and is then listed as a doubt."}, "known_errors": ["This sort of step hasn't been checked against measurements. Where 17 saddles from the same search were set against experiments, mostly for small molecules on silicon and metals, r²SCAN+rVV10's energy from the gas was off by 0.38 eV on average (70% of their mean size), and too low in 16. In a related check of 14 measured bonds of H, O, Cl and I atoms to metals, r²SCAN+rVV10 overbound by a mean 12% (28% in the four with a halogen), where RPBE erred by 5%.", "In a random 44 steps with a whole barrier, a harder search from another seed moved that by a mean 0.04 eV (3%), and lowered no highest saddle by over 0.05 eV, but in two it found only a barrier 0.3 or 0.5 eV (5 or 48%) higher. Of eight with a partial or stray path, it lowered one by 1.05 eV (75% of those barriers' mean). Of 11 with no barrier, it gave a saddle in one. ", "Energies are electronic ones, extrapolated to no smearing, with no zero-point, thermal or entropy terms and no spin–orbit coupling. They hold for this slab and coverage, and the slab's size wasn't varied for this case."], "reacting_bonds": {"mechanism_searched": "One C–F bond parts. The halves were drawn towards open atoms of the surface, but are free to end anywhere, or to part further.", "site_and_mechanism": "with only F drawn to Cu", "bonds_to_break": ["F66–C65"], "pairs_that_the_search_drew_together": ["Cu49–F66"]}, "outcome": "One saddle was found on the path.", "values": [{"quantity": "barrier", "definition": "The energy of the saddle less that of the path's start.", "eV": {"r²SCAN+rVV10": 1.67, "rev-vdW-DF2": 1.62, "RPBE": 1.76}, "agreement": "The slab's 2 methods with dispersion span 0.05 eV, or 3% of r²SCAN+rVV10's value.", "zero_point_term_to_add_eV": {"r²SCAN+rVV10": -0.1}}, {"quantity": "saddle's energy from the gas", "definition": "The energy of the saddle less that of the reactants apart. It's negative where the saddle lies below the gas's level.", "eV": {"r²SCAN+rVV10": 1.45, "rev-vdW-DF2": 1.51, "RPBE": 1.93}, "agreement": "The slab's 2 methods with dispersion agree on the sign, and span 0.06 eV, or 4% of r²SCAN+rVV10's value. RPBE, without dispersion, has the same sign as r²SCAN+rVV10.", "zero_point_term_to_add_eV": {"r²SCAN+rVV10": -0.09}}, {"quantity": "reverse barrier", "definition": "The energy of the saddle less that of the path's end.", "eV": {"r²SCAN+rVV10": 1.97, "rev-vdW-DF2": 1.62, "RPBE": 1.31}, "agreement": "The slab's 2 methods with dispersion span 0.35 eV, or 18% of r²SCAN+rVV10's value.", "zero_point_term_to_add_eV": {"r²SCAN+rVV10": 0.0}}, {"quantity": "largest rise", "definition": "Each method's own largest rise from one state to a later one, between the reactants and the products, among the states that it calculated. In r²SCAN+rVV10 it's from the path's start to the saddle.", "eV": {"r²SCAN+rVV10": 1.67, "rev-vdW-DF2": 1.62, "RPBE": 1.93}, "agreement": "The slab's 2 methods with dispersion span 0.05 eV, or 3% of r²SCAN+rVV10's value.", "zero_point_term_to_add_eV": {"r²SCAN+rVV10": -0.1}}, {"quantity": "adsorption energy", "definition": "The energy of the path's start less that of the reactants apart. It's negative where the gas binds, before it reacts. Only places near the reacting sites were searched.", "eV": {"r²SCAN+rVV10": -0.21, "rev-vdW-DF2": -0.11, "RPBE": 0.18}, "agreement": "The slab's 2 methods with dispersion agree on the sign, and span 0.10 eV, or 48% of r²SCAN+rVV10's value. RPBE, without dispersion, has the opposite sign to r²SCAN+rVV10.", "zero_point_term_to_add_eV": {"r²SCAN+rVV10": 0.01}}, {"quantity": "reaction energy", "definition": "The energy of the path's end less that of the reactants apart. It's negative where the step releases energy. The product is the minimum in which this path ends, and may not be the lowest.", "eV": {"r²SCAN+rVV10": -0.52, "rev-vdW-DF2": -0.11, "RPBE": 0.63}, "agreement": "The slab's 2 methods with dispersion agree on the sign, and span 0.41 eV, or 79% of r²SCAN+rVV10's value. RPBE, without dispersion, has the opposite sign to r²SCAN+rVV10.", "zero_point_term_to_add_eV": {"r²SCAN+rVV10": -0.08}}], "rate_constants": {"about": "log₁₀ of rates in s⁻¹ over one saddle at one site, by harmonic transition-state theory. Each takes its method's energies, and r²SCAN+rVV10's quantum vibrations of the atoms that the zero-point terms cover, with those under 50 cm⁻¹ raised to that. The spread is that of the methods with dispersion. It isn't the whole error, since tunnelling, other paths, anharmonic motion and the other atoms' entropy are left out. None is given where a barrier is too low for the theory, or from a molecule that the method binds by under 3kT. They haven't been checked against measurements, and aren't rates of growth or etching.", "tables": [{"of": "From the gas over the saddle. It's for a free site and an ideal gas at 1 Torr, and holds while adsorbed molecules mostly desorb again. None is given where they would mostly fill the site.", "rates": [{"celsius": 25, "log10_per_second": {"r²SCAN+rVV10": -20.7, "rev-vdW-DF2": -21.6, "RPBE": -28.8}, "spread_in_decades": 0.9}, {"celsius": 250, "log10_per_second": {"r²SCAN+rVV10": -10.0, "rev-vdW-DF2": -10.5, "RPBE": -14.7}, "spread_in_decades": 0.5}, {"celsius": 600, "log10_per_second": {"r²SCAN+rVV10": -4.1, "rev-vdW-DF2": -4.4, "RPBE": -6.9}, "spread_in_decades": 0.3}]}, {"of": "From the path's start over the saddle. The molecule can desorb instead, so this doesn't rank gases by how readily they react.", "rates": [{"celsius": 25, "log10_per_second": {"r²SCAN+rVV10": -13.9, "rev-vdW-DF2": -13.1, "RPBE": null}, "spread_in_decades": 0.8}, {"celsius": 250, "log10_per_second": {"r²SCAN+rVV10": -2.2, "rev-vdW-DF2": null, "RPBE": null}}]}, {"of": "Backwards from the path's end over the saddle.", "rates": [{"celsius": 25, "log10_per_second": {"r²SCAN+rVV10": -20.0, "rev-vdW-DF2": -14.1, "RPBE": -8.8}, "spread_in_decades": 5.9}, {"celsius": 250, "log10_per_second": {"r²SCAN+rVV10": -5.5, "rev-vdW-DF2": -2.1, "RPBE": 0.9}, "spread_in_decades": 3.4}, {"celsius": 600, "log10_per_second": {"r²SCAN+rVV10": 2.2, "rev-vdW-DF2": 4.2, "RPBE": 6.0}, "spread_in_decades": 2.0}]}]}, "notes": ["A separate search over sites and conformers found no product of this equation alone that lies more than 0.05 eV below this path's."], "states": {"about": "All of these are r²SCAN+rVV10's, unless a key names another method. An atom's number is its place in the cell, and a bonded neighbour is any atom within about 1.3 times the sum of the covalent radii, which at a saddle can be a mere contact. Energies count from the surface before the step, with any arriving gas far away. An imaginary wavenumber is from DFT's curvature along a direction that the optimiser's model gave, so its size is a lower limit. Atoms' moments are Hirshfeld's. Where a molecule has no bound empty level, its LUMO is a state of its box. A d band's centre is taken from 10 eV below the Fermi level to 5 eV above. The dipole is the whole cell's, and is positive where its positive end is on top.", "in_order": [{"state": "the surface before the step", "is": "a minimum", "bonded_neighbours_Å": {"Cu49": "8 Cu at 2.49 to 2.52"}, "bader_charges_e": {"Cu49": -0.02}, "work_function_eV": 4.66, "d_band_centres_from_the_fermi_level_eV": {"Cu49": -2.52}, "dipole_e_Å": 0.01}, {"state": "the arriving gas", "is": "a molecule of CF₄", "lengths_Å": {"F66–C65": 1.32}, "bonded_neighbours_Å": {"C65": "F67 1.32, F66 1.32, F69 1.32, F68 1.32", "F66": "C65 1.32"}, "bader_charges_e": {"C65": 2.66, "F66": -0.66}, "homo_lumo_gap_eV": {"r²SCAN+rVV10": 10.81}}, {"state": "the path's start", "is": "a minimum", "energy_eV": -0.21, "lengths_Å": {"F66–C65": 1.33, "Cu49–F66": 3.39}, "bonded_neighbours_Å": {"Cu49": "8 Cu at 2.48 to 2.52", "C65": "F69 1.32, F66 1.33, F67 1.33, F68 1.33", "F66": "C65 1.33"}, "bader_charges_e": {"Cu49": -0.01, "C65": 2.65, "F66": -0.68, "sum over the atoms from the gas": -0.05}, "work_function_eV": 4.51, "dipole_e_Å": 0.09}, {"state": "the saddle", "is": "a saddle", "energy_eV": 1.45, "lengths_Å": {"F66–C65": 1.97, "Cu49–F66": 2.06}, "imaginary_wavenumber_per_cm": 372, "bonded_neighbours_Å": {"Cu49": "F66 2.06, 8 Cu at 2.49 to 2.62", "C65": "F69 1.31, F68 1.31, F67 1.31", "F66": "Cu61 2.06, Cu49 2.06"}, "bader_charges_e": {"Cu49": 0.19, "C65": 2.2, "F66": -0.67, "sum over the atoms from the gas": -0.47}, "moments_muB": {"cell": 0.57, "Cu49": -0.01, "C65": 0.35, "F66": 0.03}, "work_function_eV": 4.47, "dipole_e_Å": 0.11, "other_bonds_since_the_reactants": "Cu61–F66 formed"}, {"state": "the path's end", "is": "a minimum", "energy_eV": -0.52, "lengths_Å": {"F66–C65": 3.26, "Cu49–F66": 1.94}, "bonded_neighbours_Å": {"Cu49": "F66 1.94, 8 Cu at 2.47 to 2.66", "C65": "F69 1.34, F67 1.40, F68 1.40, Cu64 1.96", "F66": "Cu49 1.94, Cu61 1.94"}, "bader_charges_e": {"Cu49": 0.26, "C65": 1.49, "F66": -0.71, "sum over the atoms from the gas": -1.25}, "work_function_eV": 5.32, "dipole_e_Å": -0.39, "other_bonds_since_the_reactants": "Cu61–F66 and Cu64–C65 formed"}]}, "structures": {"about": "Positions in Å of the reacting groups and the atoms that hold them, with the vacuum along +z. The minima and saddles are r²SCAN+rVV10's. The slab is periodic in its plane, so two bonded atoms may be printed a cell apart.", "the path's start": "Cu49 5.04 5.04 11.31; Cu61 2.52 5.04 11.31; Cu64 2.52 2.52 11.31; C65 3.75 3.35 14.83; F66 3.67 4.60 14.38; F67 2.70 2.66 14.39; F68 4.86 2.79 14.39; F69 3.74 3.36 16.15", "the saddle": "Cu49 5.09 5.04 11.38; Cu61 2.46 5.05 11.38; Cu64 2.51 2.48 11.29; C65 3.75 3.98 14.64; F66 3.77 5.03 12.97; F67 2.74 3.17 14.54; F68 4.90 3.35 14.66; F69 3.63 4.82 15.64", "the path's end": "Cu49 5.11 5.05 11.40; Cu61 2.45 5.06 11.41; Cu64 2.47 2.50 11.40; C65 2.92 2.12 13.27; F66 3.79 5.23 12.80; F67 2.70 0.77 13.60; F68 4.29 2.28 13.54; F69 2.29 2.81 14.22"}, "run_times": ["search for the step's paths with the learned potential PET-MAD and D3(BJ) (69 atoms): 1,783 s on 16 vCPUs (AMD EPYC).", "starts for a second search with the learned potential PET-MAD and D3(BJ) (69 atoms): 365 s on 8 vCPUs (AMD EPYC).", "searches for saddles and their ends with a learned potential, and not DFT (69 atoms): 98 s on one shared H100.", "single points on a second search's paths with the learned potential PET-MAD and D3(BJ) (69 atoms): 28 s on 4 vCPUs (AMD EPYC).", "r²SCAN+rVV10 relaxation, with the learned potential PET-MAD choosing the steps, 6 runs (64 to 69 atoms): 100 to 569 s each on 16 vCPUs (AMD EPYC, AMD EPYC 9755).", "r²SCAN+rVV10 single point, with a search for lower electronic states, 9 runs (64 to 69 atoms): 493 to 1,594 s each on 16 vCPUs (AMD EPYC, AMD EPYC 9755, Intel Xeon, Intel Xeon 6975P-C).", "r²SCAN+rVV10 relaxation of a molecule in the DFT code, with the learned potential PET-MAD choosing the steps (5 atoms): 15 s on 8 vCPUs (AMD EPYC).", "r²SCAN+rVV10 single point of a molecule in the DFT code, with a search for lower electronic states (5 atoms): 16 s on 8 vCPUs (AMD EPYC).", "r²SCAN+rVV10 search for saddles and their ends in the DFT code, with the learned potential PET-MAD choosing the steps (69 atoms): 4,653 s on 16 vCPUs (AMD EPYC).", "r²SCAN+rVV10 search for saddles and their ends in the DFT code, with the learned potential PET-MAD choosing the steps (69 atoms): 20,222 s on 32 vCPUs (Intel Xeon).", "r²SCAN+rVV10 single point, with a search for lower electronic states, 3 runs (69 atoms): 394 to 940 s each on 32 vCPUs (AMD EPYC, AMD EPYC 9755, Intel Xeon).", "rev-vdW-DF2 single point of a molecule in the DFT code, with a search for lower electronic states (5 atoms): 10 s on 8 vCPUs (AMD EPYC).", "RPBE single point of a molecule in the DFT code, with a search for lower electronic states (5 atoms): 5 s on 8 vCPUs (AMD EPYC).", "rev-vdW-DF2 single point, with a search for lower electronic states (64 atoms): 350 s on 16 vCPUs (AMD EPYC).", "RPBE single point, with a search for lower electronic states (64 atoms): 296 s on 16 vCPUs (AMD EPYC).", "rev-vdW-DF2 single points on 3 structures in the DFT code, with a search for lower electronic states (69 atoms): 1,174 s on 32 vCPUs (Intel Xeon).", "RPBE single points on 3 structures in the DFT code, with a search for lower electronic states (69 atoms): 1,955 s on 32 vCPUs (Intel Xeon).", "r²SCAN+rVV10 force constants by finite differences in the DFT code, 3 runs (64 to 69 atoms): 185 to 2,268 s each on 16 vCPUs (AMD EPYC, Intel Xeon).", "r²SCAN+rVV10 force constants by finite differences in the DFT code (5 atoms): 65 s on 8 vCPUs (AMD EPYC).", "r²SCAN+rVV10 force constants by finite differences in the DFT code (69 atoms): 2,882 s on 32 vCPUs (Intel Xeon)."]}